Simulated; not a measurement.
{"formula": "La3Rh2Zn2Si4", "space_group": "Immm", "property": "Bader charges", "method": {"name": "r²SCAN, with Bader's analysis of the density", "program": "our DFT code", "known_error": "In our tests on over 100 crystals, our DFT code's and VASP's mean charges of an element differed by 0.01 e in the median, and by about 0.3 e at most, in perchlorates, where our DFT code's match a calculation with all the electrons."}, "notes": ["Sites are numbered by element in the order of the structure's list, and are given only where an element's atoms differ by 0.05 e or more.", "A Bader charge is not an oxidation state: in a salt it's usually smaller, and in an alloy it also counts how the atoms share the space.", "Our own script averages the atoms' charges, and gives any maximum of the density on a bond between two like atoms of a non-metal or metalloid to those atoms.", "Electrons between the atoms, as in an electride, count as an atom's unless the density has a maximum there."], "values": {"mean_charges_e": {"La": 1.56, "Rh": -1.26, "Zn": 0.01, "Si": -0.54}, "charges_of_unlike_sites_e": {"Si1": -0.44, "Si2": -0.64}, "mean_basin_volumes_Å3": {"La": 21.4, "Rh": 23.6, "Zn": 15.8, "Si": 20.1}}, "structure": {"cell": {"a": 4.173, "b": 4.233, "c": 25.262}, "sites": [["La", "2a", 0, 0, 0], ["La", "4j", 0.5, 0, 0.1445], ["Rh", "4j", 0.5, 0, 0.4047], ["Zn", "4i", 0, 0, 0.2496], ["Si", "4i", 0, 0, 0.4522], ["Si", "4j", 0.5, 0, 0.3093]], "relaxed_in": "r²SCAN", "starting_structure": "a calculated one from the Open Quantum Materials Database"}, "ground_state": {"method": "r²SCAN", "program": "our DFT code", "energy_above_hull_meV_per_atom": 90, "magnetic_order": "none"}, "run_times": {"this_property": ["Our DFT code, r²SCAN single point with Bader charges (11 atoms, 400 k-points): 45 s on 4 vCPUs (Intel Xeon)."]}}